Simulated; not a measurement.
{"formula": "ScAlTeO6", "space_group": "P-31c", "property": "Seebeck coefficient against doping and temperature", "of": {"carriers": "holes"}, "method": {"name": "Boltzmann equation at a constant relaxation time, on HSE06's bands with spin–orbit coupling, as our own script fitted them to its levels and r²SCAN's", "program": "The DFT code and BoltzTraP2 26.3.1", "known_error": "In our only tests with gaps over 1 eV in r²SCAN, on three oxides and TiCoSb, whose gaps reach 2.2 eV, it fell short of all 14 measured coefficients, typically by a third. Our checks add no k-points between the lines that a note describes, so a value can occasionally be off by several times what they show, above all where many bands cross near an edge, as in a supercell."}, "notes": ["Each mass is that of one parabolic band with as many holes and the same conductivity or Seebeck coefficient.", "The values without an axis are for grains of all orientations side by side.", "While one sign of carrier conducts, the coefficient depends on how the relaxation time changes with energy, and not on its length. The second set of values has scattering in proportion to the density of states, which in doped crystals missed measurements by more, nearly always falling short, and sometimes had the wrong sign.", "Doping only moves the Fermi level in the static crystal's bands, which is crude at 10²¹ per cm³. Phonon drag and polarons are left out, and whether the crystal can be so doped or so heated isn't calculated.", "The remaining notes are on the crystal's structure and ground state.", "The gap in r²SCAN is typically 20 to 30% too narrow, by our tests."], "caution": "Some of these results are doubtful; see the notes after them.", "values": {"net_doping_per_cm3": [1e+18, 1e+19, 1e+20, 1e+21], "seebeck_coefficient_microvolt_per_K": {"300 K": [766, 567, 369, 176], "600 K": [845, 646, 448, 253], "900 K": [887, 689, 491, 294]}, "seebeck_coefficient_with_scattering_by_density_of_states_microvolt_per_K": {"300 K": [734, 536, 337, 136], "600 K": [806, 607, 409, 214], "900 K": [862, 664, 466, 270]}, "seebeck_coefficient_by_axis_microvolt_per_K": {"a": {"300 K": [768, 570, 372, 179], "600 K": [845, 646, 448, 252], "900 K": [886, 688, 490, 293]}, "c": {"300 K": [764, 566, 368, 174], "600 K": [845, 646, 448, 253], "900 K": [888, 689, 491, 294]}}, "conductivity_over_relaxation_time_1e18_per_ohm_m_s": {"300 K": [0.0095, 0.095, 0.95, 9.0], "600 K": [0.0071, 0.071, 0.7, 6.7], "900 K": [0.0057, 0.057, 0.56, 5.5]}, "conductivity_over_relaxation_time_by_axis_1e18_per_ohm_m_s": {"a": {"300 K": [0.0053, 0.053, 0.53, 5.0], "600 K": [0.004, 0.04, 0.39, 3.8], "900 K": [0.0032, 0.032, 0.32, 3.1]}, "c": {"300 K": [0.018, 0.18, 1.8, 17], "600 K": [0.013, 0.13, 1.3, 13], "900 K": [0.011, 0.11, 1.1, 10]}}, "fermi_level_below_the_valence_band_top_eV": {"300 K": [-0.18, -0.12, -0.06, 0.01], "600 K": [-0.41, -0.29, -0.17, -0.04], "900 K": [-0.66, -0.48, -0.3, -0.11]}, "conductivity_mass_in_electron_masses": {"300 K": [3.0, 3.0, 3.0, 3.1], "600 K": [4.0, 4.0, 4.0, 4.2], "900 K": [5.0, 5.0, 5.0, 5.2]}, "seebeck_mass_in_electron_masses": {"300 K": [8.2, 8.2, 8.2, 7.8], "600 K": [7.6, 7.6, 7.6, 7.5], "900 K": [7.0, 7.0, 7.0, 7.0]}, "highest_power_factor_over_relaxation_time_1e10_W_per_m_K2_s": {"300 K": 28, "600 K": 43, "900 K": 47}, "doping_at_that_power_factor_per_cm3": {"300 K": 1e+21, "600 K": 1e+21, "900 K": 1e+21}, "seebeck_coefficient_at_that_power_factor_microvolt_per_K": {"300 K": 176, "600 K": 253, "900 K": 294}, "gap_of_these_bands_eV": 5.3}, "structure": {"cell": {"a": 4.957, "c": 9.149}, "sites": [["Sc", "2b", 0, 0, 0], ["Al", "2c", "1/3", "2/3", 0.25], ["Te", "2d", "2/3", "1/3", 0.25], ["O", "12i", 0.0026, 0.355, 0.1361]], "relaxed_in": "r²SCAN", "starting_structure": "a calculated one from the Alexandria database"}, "ground_state": {"method": "r²SCAN", "program": "dft", "energy_above_hull_meV_per_atom": 24, "magnetic_order": "none"}, "notes_on_the_results": {"notes": ["The bands are r²SCAN's, corrected by a fit to HSE06's own levels at 38 k-points. Near the edges the fit misses a point that is left out of it by about 8 meV, on average.", "The bands have a gap of 5.30 eV, against a gap of 4.01 eV in r²SCAN with spin–orbit coupling.", "Within 0.3 eV of their top, the valence bands have maxima at a point near k = (0.21, 0.13, 0.02) (one valley), at Γ (one valley, 0.08 eV lower), at Γ (one valley, 0.09 eV lower), at L (3 valleys, 0.14 eV lower) and further off at other points. Here k is in the reciprocal axes of the conventional cell. Valleys with a barrier of under 15 meV between them count as one. Where two bands cross, the interpolation can make the crossing look like a valley.", "The sums count the calculated bands' states within 1.2 eV of the band edges, with BoltzTraP2's limit on the Fermi function's argument (fd._FD_XMAX) set to 60. For the second set, our script finds the mean squared velocity at each energy in bins of 0.005 meV, on up to eight randomly shifted k-meshes.", "BoltzTraP2 interpolated the bands from 417 k-points that symmetry leaves distinct, and misses further points near the edges by about 2 meV. The crystal's lattice planes lie up to 9.1 Å apart, so each k-point near a band edge was put on a line of 16 across the zone, at right angles to those planes. As a check, the sums were repeated with lines of half as many, and with a Fourier series that is smoother from one line to the next, each time with other random shifts. That changes the given tables of Seebeck coefficients and conductivities by 3% or less, with a coefficient's size taken as at least 86 μV/K and at most 500.", "The highest power factor is sought among the dopings of 10¹⁷ to 10²¹ per cm³ that give the coefficient the carriers' own sign, and leave the Fermi level within 0.5 eV of the gap. At 300, 600 and 900 K it is still rising at one of those limits."]}, "run_times": {"this_property": ["r²SCAN+SOC single point with band energies, 5 runs (18 atoms, 75 k-points): from 7 s (bands at 8 k-points) to 30 s (bands at 83 k-points) on 16 vCPUs (AMD EPYC), summing to 96 s.", "Gaussian-process model of a hybrid's correction to the bands, 3 runs: 1 to 2 s each on 4 vCPUs (AMD EPYC), summing to 5 s.", "HSE06+SOC single point with band energies, 3 runs (18 atoms, 32 k-points, light settings): from 2.1 min to 2.4 min (both of those: bands at 9 k-points) on 16 vCPUs (AMD EPYC), summing to 6.8 min.", "r²SCAN+SOC single point with band energies, 3 runs (18 atoms, 75 k-points, bands at 86 k-points): 23 to 25 s each on 16 vCPUs (Intel Xeon), summing to 73 s.", "BoltzTraP2, band interpolation and Boltzmann transport, 3 runs (18 atoms): from 14 s to 25 s (both of those: 13 bands, 417 irreducible k-points) on 4 vCPUs (AMD EPYC), summing to 55 s.", "BoltzTraP2, band interpolation and search for valleys (18 atoms, 13 bands, 165 irreducible k-points): 3 s on 4 vCPUs (AMD EPYC).", "Together these used 2.6 vCPU-hours."]}}